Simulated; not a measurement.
{"material": "amorphous B₆₄H₁₆Si₁₂C₈ at 2.343 g/cm³", "family": "covalent amorphous films", "design": {"base": "B", "second": "H", "second_percent": 16, "third": "C", "third_percent": 8, "fourth": "Si", "fourth_percent": 12, "packing": 101}, "nominal_atomic_percent": {"B": 64.0, "C": 8.0, "H": 16.0, "Si": 12.0}, "method": "One cell of this glass, which learned potentials quenched from the melt and DFT then relaxed. One cell's values scatter about the glass's. Springs hindered gas molecules from forming while it was hot, and where there is Si they also hinder any O from bonding to C or H. The density is an input. So fast a quench leaves far more dangling bonds than a real film has, and the composition may really crystallise or unmix. VASP then calculated the cells in r²SCAN+rVV10 at one k-point, without spin. A cell counts as relaxed if no force is over 0.15 eV/Å. A learned potential proposes how the ions follow a strain or a field, and directions in which it slides are pinned. That can leave one cell's modulus a fifth too high. The moduli are Voigt's averages, an upper bound. Neighbours are counted within 0.4 Å of the sum of their covalent radii but not across four-membered rings, and their means are over the atoms other than hydrogen. The mean bond length averages each kind of bond's median, and leaves out bonds to hydrogen. The formation energy is from the elements' crystals and molecules, whose runs had their own cutoff and k-meshes, with no correction. The electrons' responses are plain r²SCAN's. The spectrum is of independent electrons on a finer mesh, with the empty bands raised by HSE06's shift. The index is at 633 nm, from ε∞ in a finite field, with that spectrum's dispersion. A defect's absorption can pull a cell's index below √ε∞.", "check_against_measurements": {"summary": "Against measurements on deposited films, at their measured densities, this method's mean error, and its root-mean-square error in a change, were: Young's modulus 15% high and 31% (9 cases, and 4 with no value); index 31% high and 76% (10 cases, and 7 with no value); dielectric constant κ 4% low and 23% (13 cases, and 1 with no value). Over amorphous materials of all sorts, they were 1% high and 2% for 50 bond lengths, and 1% high and 13% for 53 coordination numbers. The index did no better than predicting no change. No formation energy or thermal conductivity was compared.", "properties": {"Young's modulus": {"bar": "missed, with an error in a change of 31%, against a bar of 22% and 143% for predicting no change", "least_change_taken_as_resolved": "37%"}, "dielectric constant κ": {"bar": "missed, with an error in a change of 23%, against a bar of 15% and 40% for predicting no change", "least_change_taken_as_resolved": "27%"}, "mean bond length": {"bar": "missed, with an error in a change of 2.7% among films, against a bar of 2% and 22% for predicting no change", "least_change_taken_as_resolved": "4%"}, "mean coordination number": {"bar": "missed, with an error in a change of 13% (15% among films), against a bar of 10% and 69% for predicting no change", "least_change_taken_as_resolved": "17%"}}, "failed": {"refractive index": "an error in a change of 76%, against a bar of 3.5% and 18% for predicting no change"}}, "atoms_in_the_cell": {"B": 72, "C": 9, "H": 18, "Si": 13}, "density_g_per_cm3": 2.343, "youngs_modulus_gpa": 223.539, "mean_coordination": 5.266, "mean_bond_length_angstrom": 1.815, "formation_energy_ev_per_atom": 0.292, "pressure_gpa": 3.752, "bulk_modulus_gpa": 136.572, "shear_modulus_gpa": 91.077, "hse06_gap_between_levels_at_gamma_ev": 0.394, "failures": ["It gave no response to a field. Its gap in r²SCAN is under 0.25 eV, which is too narrow for a finite field."], "structure_from_the_learned_potential": {"cubic_cell_side_angstrom": 9.654, "positions_angstrom": {"B": [[1.459, 2.892, 6.659], [6.282, 2.536, 0.705], [7.329, 1.274, 3.946], [7.484, 9.393, 1.568], [3.066, 3.08, 7.078], [3.653, 8.063, 5.854], [1.304, 0.624, 4.271], [5.472, 8.404, 9.316], [6.872, 3.474, 1.979], [5.699, 1.308, 7.472], [8.664, 4.37, 6.431], [6.184, 8.523, 2.542], [0.257, 7.465, 5.92], [7.08, 5.178, 6.779], [0.945, 7.869, 0.767], [2.785, 7.259, 7.314], [0.607, 0.642, 2.676], [2.544, 8.982, 4.567], [2.411, 5.587, 7.252], [9.233, 6.897, 7.523], [6.937, 0.164, 7.042], [7.423, 8.348, 6.234], [1.711, 9.183, 1.672], [2.769, 0.493, 8.346], [2.472, 5.989, 1.686], [9.408, 4.594, 3.381], [4.179, 5.218, 1.823], [9.308, 5.261, 1.886], [3.152, 8.754, 2.672], [2.676, 7.763, 1.202], [5.774, 9.339, 1.084], [2.032, 2.214, 3.951], [8.495, 5.377, 7.811], [2.504, 1.369, 6.746], [7.572, 9.309, 3.283], [1.292, 4.801, 2.175], [9.461, 2.855, 6.095], [6.409, 2.827, 3.517], [3.544, 3.521, 3.7], [3.745, 6.162, 8.236], [1.897, 8.24, 6.223], [9.551, 4.43, 5.004], [5.286, 2.834, 2.144], [0.867, 6.041, 0.987], [1.477, 9.608, 7.314], [4.003, 1.705, 7.63], [4.305, 5.967, 4.317], [2.529, 4.331, 5.944], [5.041, 1.27, 1.334], [3.645, 5.757, 0.31], [7.494, 6.796, 7.312], [6.349, 0.12, 8.626], [5.929, 0.034, 3.834], [9.404, 7.085, 1.83], [1.174, 3.312, 4.986], [2.314, 5.715, 3.499], [2.818, 0.99, 5.051], [5.007, 1.494, 3.301], [2.953, 4.724, 8.692], [3.377, 7.011, 2.753], [0.049, 3.598, 7.712], [4.74, 9.556, 2.525], [6.149, 7.264, 6.124], [1.299, 8.837, 3.306], [1.168, 6.869, 7.149], [6.456, 7.991, 7.92], [3.916, 3.341, 8.562], [6.776, 0.927, 0.496], [7.918, 2.19, 1.172], [7.987, 2.523, 2.879], [8.545, 0.947, 2.519], [1.579, 4.247, 7.842]], "C": [[8.478, 8.205, 3.992], [8.793, 8.486, 5.459], [3.995, 3.704, 2.213], [3.205, 4.792, 4.508], [0.063, 7.75, 3.232], [6.018, 6.955, 2.382], [4.778, 6.262, 2.863], [3.807, 2.014, 4.268], [4.716, 6.837, 5.553]], "H": [[8.299, 7.058, 1.385], [4.2, 9.014, 6.327], [6.964, 4.633, 1.893], [8.184, 8.732, 0.9], [4.251, 2.352, 5.218], [7.815, 7.325, 4.033], [5.113, 3.581, 6.041], [4.887, 6.008, 7.969], [6.53, 5.571, 9.62], [5.441, 7.848, 7.176], [4.491, 6.069, 6.288], [6.336, 4.538, 7.644], [8.299, 5.074, 8.943], [0.768, 5.704, 9.518], [6.894, 6.374, 2.673], [8.922, 3.239, 3.276], [5.551, 9.368, 4.899], [8.676, 4.679, 1.079]], "Si": [[0.164, 0.369, 5.839], [5.833, 3.061, 8.493], [9.267, 2.382, 9.32], [0.281, 8.42, 8.656], [2.212, 3.051, 1.954], [3.602, 1.829, 0.108], [6.412, 3.799, 5.357], [0.708, 6.375, 4.36], [1.434, 1.184, 0.518], [3.525, 8.265, 9.051], [8.369, 0.439, 8.504], [7.602, 1.744, 5.901], [5.662, 6.603, 0.549]]}}, "structure_relaxed_by_dft": {"cubic_cell_side_angstrom": 9.654, "positions_angstrom": {"B": [[1.518, 2.803, 6.59], [6.216, 2.602, 0.715], [7.298, 1.286, 3.959], [7.449, 9.388, 1.581], [3.174, 2.952, 6.962], [3.6, 8.087, 5.809], [1.318, 0.601, 4.206], [5.535, 8.439, 9.289], [6.851, 3.527, 1.987], [5.732, 1.359, 7.496], [8.915, 4.422, 6.589], [6.168, 8.546, 2.552], [0.295, 7.396, 5.833], [7.211, 5.032, 6.737], [0.927, 7.759, 0.767], [2.736, 7.238, 7.307], [0.539, 0.534, 2.64], [2.489, 8.923, 4.523], [2.391, 5.602, 7.347], [9.073, 6.978, 7.423], [7.077, 0.176, 7.125], [7.719, 8.2, 6.421], [1.684, 9.134, 1.623], [2.8, 0.458, 8.237], [2.401, 6.033, 1.631], [9.196, 4.427, 3.376], [4.184, 5.265, 1.862], [9.266, 5.192, 1.915], [3.168, 8.738, 2.631], [2.687, 7.747, 1.185], [5.766, 9.378, 1.077], [2.075, 2.229, 3.909], [8.498, 5.404, 7.871], [2.528, 1.315, 6.677], [7.558, 9.327, 3.292], [1.31, 4.801, 2.147], [9.507, 2.844, 6.121], [6.409, 2.876, 3.547], [3.549, 3.527, 3.694], [3.76, 6.28, 8.265], [1.87, 8.227, 6.217], [9.516, 4.365, 5.009], [5.279, 2.87, 2.177], [0.77, 5.959, 0.95], [1.44, 9.607, 7.333], [4.058, 1.559, 7.48], [4.365, 5.935, 4.383], [2.578, 4.255, 5.962], [5.024, 1.307, 1.352], [3.688, 6.017, 0.392], [7.343, 6.739, 7.198], [6.402, 0.24, 8.665], [5.92, 0.037, 3.856], [9.325, 7.008, 1.789], [1.218, 3.302, 5.006], [2.305, 5.637, 3.428], [2.864, 0.939, 4.994], [5.028, 1.514, 3.304], [3.019, 4.904, 8.869], [3.328, 6.984, 2.787], [0.268, 3.52, 7.726], [4.733, 9.56, 2.534], [6.08, 7.331, 6.198], [1.271, 8.762, 3.277], [1.091, 6.948, 7.195], [6.385, 8.165, 7.753], [3.585, 3.336, 8.609], [6.766, 0.99, 0.533], [7.889, 2.284, 1.15], [7.972, 2.545, 2.871], [8.505, 0.952, 2.457], [2.025, 4.029, 7.786]], "C": [[8.455, 8.203, 3.985], [8.863, 8.486, 5.417], [4.001, 3.761, 2.2], [3.258, 4.788, 4.543], [0.027, 7.71, 3.204], [6.0, 6.981, 2.435], [4.759, 6.29, 2.935], [3.819, 1.997, 4.271], [4.735, 6.896, 5.539]], "H": [[8.235, 7.073, 1.308], [4.124, 9.016, 6.366], [6.929, 4.69, 1.907], [8.135, 8.744, 0.876], [4.225, 2.423, 5.203], [7.78, 7.336, 4.069], [5.023, 3.671, 5.992], [4.883, 6.034, 7.968], [6.47, 5.56, 9.607], [5.404, 8.238, 6.986], [4.535, 6.18, 6.347], [6.406, 4.379, 7.707], [8.212, 5.122, 8.988], [0.673, 5.617, 9.473], [6.88, 6.426, 2.765], [9.049, 3.057, 3.287], [5.584, 9.376, 4.946], [8.696, 4.596, 1.07]], "Si": [[0.222, 0.365, 5.799], [5.657, 3.105, 8.507], [9.304, 2.43, 9.336], [0.285, 8.397, 8.661], [2.237, 3.074, 1.951], [3.53, 1.728, 0.097], [6.397, 3.742, 5.416], [0.672, 6.267, 4.281], [1.385, 1.21, 0.642], [3.595, 8.31, 9.034], [8.424, 0.453, 8.596], [7.619, 1.703, 5.916], [5.732, 6.672, 0.585]]}}, "run_times": ["melt and quenches on learned NEPs in LAMMPS, and an anneal on PET-MAD-S 1.6, 6 runs (112 to 113 atoms): 10,174 to 10,470 s each on 4 vCPUs (AMD EPYC).", "r²SCAN+rVV10 relaxation in VASP, 6 runs (112 to 113 atoms): 394 to 1,111 s each on 16 vCPUs (AMD EPYC, Intel Xeon).", "r²SCAN response to a field in VASP, with no result, 2 runs: 45 to 1,455 s each on 16 vCPUs (AMD EPYC, Intel Xeon).", "r²SCAN+rVV10 elastic constants in VASP, 6 runs (112 to 113 atoms): 594 to 1,712 s each on 16 vCPUs (AMD EPYC, Intel Xeon).", "HSE06 levels in VASP, 4 runs (112 to 113 atoms): 44 to 62 s each on 16 vCPUs (AMD EPYC).", "r²SCAN optical spectrum in VASP, 4 runs (112 to 113 atoms): 221 to 286 s each on 16 vCPUs (AMD EPYC, Intel Xeon).", "r²SCAN response to a field in VASP, 2 runs (112 to 113 atoms): 422 to 734 s each on 16 vCPUs (AMD EPYC, Intel Xeon).", "r²SCAN+rVV10 force constants in VASP, 2 runs (112 to 113 atoms): 467 to 645 s each on 16 vCPUs (AMD EPYC)."]}